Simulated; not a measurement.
{"material": "amorphous Si₇₂Mg₂₈ oxynitride with 41% N", "family": "silicate glasses and oxynitrides", "design": {"base": "Si", "second": "Mg", "second_percent": 28, "third": null, "third_percent": 0, "fourth": null, "fourth_percent": 0, "nitrogen": 41}, "nominal_atomic_percent": {"Mg": 11.54, "N": 24.11, "O": 34.69, "Si": 29.66}, "method": "The learned potential PET-MAD-S 1.6 cooled 6 melts of about 100 atoms (starting temperature 3700 to 4300 K) at 82 to 94 K/ps, with its pressure corrected to DFT's, to 45% of their starting temperature, and then to 300 K in a few ps. r²SCAN+rVV10 then relaxed each glass's atoms and volume at 0 K. Springs kept the hot anions from pairing. So fast a quench leaves more disorder than a real glass has, and the composition may really crystallise or unmix. VASP then calculated the cells in r²SCAN+rVV10 at one k-point, without spin. A cell counts as relaxed if no force is over 0.15 eV/Å. A learned potential proposes how the ions follow a strain or a field, and directions in which it slides are pinned. That can leave one cell's modulus a fifth too high. The moduli are Voigt's averages, an upper bound. Neighbours are counted within 1.32 times the cation's usual distance to its three nearest anions, and their means are over the cations. The mean bond length averages each kind of bond's median. The formation energy is from the elements' crystals and molecules, whose runs had their own cutoff and k-meshes, with no correction. The electrons' responses are plain r²SCAN's. The spectrum is of independent electrons on a finer mesh, with the empty bands raised by HSE06's shift. Tauc's line is fitted where α is 30,000 to 200,000 per cm, and no gap is given where it ends well below the cells' lowest transitions. The index is at 633 nm, from ε∞ in a finite field, with that spectrum's dispersion.", "check_against_measurements": {"summary": "Against measurements on dense films and bulk glasses of oxides and oxynitrides, this method's mean error, and its root-mean-square error in a change, were: density 1% low and 5% (45 cases); Young's modulus 18% low and 21% (29 cases); index 1% high and 3% (34 cases); dielectric constant κ 3% low and 37% (76 cases); Tauc gap 13% low and 23% (31 cases, and 1 with no value). Over amorphous materials of all sorts, they were 1% high and 2% for 50 bond lengths, and 1% high and 13% for 53 coordination numbers. No formation energy or thermal conductivity was compared.", "properties": {"density": {"bar": "met", "least_change_taken_as_resolved": "12%"}, "Young's modulus": {"bar": "missed, with an error in a change of 21% (23% among films), against a bar of 11% and 64% for predicting no change", "least_change_taken_as_resolved": "26%"}, "refractive index": {"bar": "missed, with an error in a change of 4.1% among films, against a bar of 3.5% and 19% for predicting no change", "least_change_taken_as_resolved": "7%"}, "dielectric constant κ": {"bar": "missed, with an error in a change of 37% (45% among films), against a bar of 15% and 90% for predicting no change", "least_change_taken_as_resolved": "45%"}, "Tauc gap": {"bar": "missed, with an error in a change of 23%, against a bar of 9% and 39% for predicting no change", "least_change_taken_as_resolved": "26%"}, "mean bond length": {"bar": "missed, with an error in a change of 2.7% among films, against a bar of 2% and 22% for predicting no change", "least_change_taken_as_resolved": "4%"}, "mean coordination number": {"bar": "missed, with an error in a change of 13% (15% among films), against a bar of 10% and 69% for predicting no change", "least_change_taken_as_resolved": "17%"}}}, "density_g_per_cm3": {"mean": 2.848, "standard_error": 0.031, "cells": 6}, "youngs_modulus_gpa": {"mean": 146.417, "standard_error": 5.562, "cells": 6}, "refractive_index": {"mean": 1.75, "standard_error": 0.007, "cells": 4}, "static_dielectric_constant": {"mean": 7.788, "standard_error": 0.227, "cells": 4}, "tauc_gap_ev": {"mean": 5.34, "standard_error": 0.142, "cells": 4}, "mean_coordination": {"mean": 4.211, "standard_error": 0.024, "cells": 6}, "mean_bond_length_angstrom": {"mean": 1.804, "standard_error": 0.003, "cells": 6}, "formation_energy_ev_per_atom": {"mean": -2.162, "standard_error": 0.005, "cells": 6}, "reuss_lower_bound_on_youngs_modulus_gpa": 135.538, "neighbours": {"Mg": {"N": {"number": 1.696, "median_distance_angstrom": 2.117}, "O": {"number": 2.957, "median_distance_angstrom": 2.045}}, "N": {"Mg": {"number": 0.812, "median_distance_angstrom": 2.117}, "Si": {"number": 2.528, "median_distance_angstrom": 1.722}}, "O": {"Mg": {"number": 0.986, "median_distance_angstrom": 2.045}, "Si": {"number": 1.696, "median_distance_angstrom": 1.645}}, "Si": {"N": {"number": 2.056, "median_distance_angstrom": 1.722}, "O": {"number": 1.983, "median_distance_angstrom": 1.645}}}, "spectrum": {"note": "Near and below the gap it includes the defect states that so fast a quench leaves.", "photon_energy_ev": [4.3, 4.8, 5.3, 5.8, 6.3, 6.8, 7.3, 7.8, 8.3], "epsilon_2": [0.004, 0.019, 0.075, 0.136, 0.271, 0.582, 0.967, 1.367, 1.785]}, "notes_on_the_results": {"remarks": ["HSE06's highest filled and lowest empty levels at Γ, which may be a defect's, lie 3.70, 4.31, 4.72, 4.57 eV apart in the cells. It puts the six levels on each side of the gap 0.95 eV further apart, on average, than r²SCAN does.", "Tauc's line is fitted to the cells' mean r²SCAN spectrum of independent electrons, raised by that much, where α is 30,000 to 200,000 cm⁻¹. α first reaches 10,000 cm⁻¹ at 5.30 eV and 100,000 cm⁻¹ at 6.85 eV.", "The cells' own indices are 1.732, 1.753, 1.746, 1.768, and those cells' mean density is 2.810 g/cm³."]}, "run_times": ["melt and quench on the learned potential PET-MAD-S 1.6 (with VASP's single points, to correct its pressure), 6 runs (99 to 100 atoms): 3,781 to 4,730 s each on 4 vCPUs (AMD EPYC, Intel Xeon).", "r²SCAN+rVV10 relaxation in VASP, 6 runs (99 to 100 atoms): 192 to 277 s each on 16 vCPUs (AMD EPYC, Intel Xeon).", "r²SCAN response to a field in VASP, 4 runs (99 to 100 atoms): 382 to 1,241 s each on 16 vCPUs (AMD EPYC, Intel Xeon).", "r²SCAN+rVV10 force constants in VASP, 4 runs (99 to 100 atoms): 522 to 583 s each on 16 vCPUs (AMD EPYC).", "r²SCAN+rVV10 elastic constants in VASP, 6 runs (99 to 100 atoms): 521 to 1,334 s each on 16 vCPUs (AMD EPYC).", "HSE06 levels in VASP, 4 runs (99 to 100 atoms): 76 to 170 s each on 16 vCPUs (AMD EPYC, Intel Xeon).", "r²SCAN optical spectrum in VASP, 4 runs (99 to 100 atoms): 267 to 657 s each on 16 vCPUs (AMD EPYC, Intel Xeon)."]}